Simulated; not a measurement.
{"formula": "Ag7Al2", "space_group": "P-3m1", "property": "plasma frequency and Fermi velocity", "method": {"name": "r²SCAN", "program": "The DFT code and BoltzTraP2 26.3.1", "known_error": "In our tests on 28 metals, its plasma frequencies missed the measured ones by 13% in the median and were mostly too high, most of all in the magnets Fe and FeSn, at 1.7 and 2.6 times the measured."}, "notes": ["BoltzTraP2 interpolated the bands from 1106 irreducible k-points. The sums over the Fermi surface are at 300 K, without spin–orbit coupling. The plasma frequency is Drude's, unscreened. All electrons are taken to have one mean free path λ, which isn't calculated. Correlations that make electrons heavier are left out."], "values": {"plasma_frequency_eV": 8.37, "rms_fermi_velocity_1e5_m_per_s": 13.2, "resistivity_times_mean_free_path_1e-16_ohm_m2": 9.44, "lowest_plasma_frequency_eV": 7.88, "highest_plasma_frequency_eV": 8.61, "resistivity_times_mean_free_path_along_best_axis_1e-16_ohm_m2": 8.88, "resistivity_times_mean_free_path_along_worst_axis_1e-16_ohm_m2": 10.8}, "structure": {"cell": {"a": 4.556, "c": 8.397}, "sites": [["Ag", "1a", 0, 0, 0], ["Ag", "2c", 0, 0, 0.3283], ["Ag", "2d", "1/3", "2/3", 0.1166], ["Ag", "2d", "1/3", "2/3", 0.4542], ["Al", "2d", "1/3", "2/3", 0.7806]], "relaxed_in": "r²SCAN", "starting_structure": "a calculated one from the Alexandria database"}, "ground_state": {"method": "r²SCAN", "program": "dft", "energy_above_hull_meV_per_atom": 52, "magnetic_order": "none"}, "notes_on_the_results": {"notes": ["The plasma frequency is 8.61 eV in the ab plane and 7.88 along c, with a root mean square of 8.37. On their own k-mesh, these sums have 0.26 states per eV and atom at the Fermi level.", "The resistivity times λ is 8.88 × 10⁻¹⁶ Ω m² in the ab plane and 10.8 along c, with a harmonic mean of 9.44."]}, "run_times": {"this_property": ["r²SCAN single point with band energies (9 atoms, 375 k-points, bands at 69 k-points): 17 s on 4 vCPUs (AMD EPYC).", "r²SCAN single point with band energies, 7 runs (9 atoms, 375 k-points): from 8 s to 16 s (both of those: bands at 320 k-points) on 16 vCPUs (AMD EPYC), summing to 84 s.", "BoltzTraP2, band interpolation and Boltzmann transport, 4 runs (9 atoms, 6 bands): from 14 s (192 irreducible k-points) to 24 s (1,106 irreducible k-points) on 4 vCPUs (AMD EPYC), summing to 74 s.", "Together these used 28 vCPU-minutes."]}}